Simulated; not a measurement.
{"material": "amorphous SiO₂/largely crystalline HfO₂ with an oxide layer of 50% Al and 50% Ta, at 10.9×10¹⁴ cations/cm²", "family": "thinner and thicker dipole layers between amorphous silica and largely crystalline hafnia", "design": {"dopant": "Ta", "codopant": "Al", "share": 50, "cations": 12}, "added_cations_1e14_per_cm2": {"Al": 5.44, "Ta": 5.44}, "method": "Learned potentials made this structure. NEP89 quenched the two films, and PET-MAD relaxed them, and then, with every mass set to 25 u, melted the middle of the stack at 5000 K, held it at 3200 K for 4.5 ps, cooled it to 1400 K in 9 ps and then to 100 K, and relaxed it. r²SCAN at 500 eV (PAW, Γ point, dipole correction) then relaxed it for up to 12 steps, towards 0.12 eV/Å. Atoms tagged 0 stayed where the potentials put them, and those tagged 2 moved as one body. The undoped stacks' and crystalline oxides' values were calculated beforehand in the DFT code, with the same PAW files. A threshold shift is the vacuum step of a blank, which is the same stack with a layer of HfO₂, less this stack's. The blank's layer has as many cations as this one. What HSE06 adds to the blank is taken from a blank with eight. No cell was tested for whether bonds still join the silica to the hafnia.", "check_against_measurements": "At this dose the method failed its check. With La, Al and Y, mean shifts from the blank were 0.37 V off, where predicting no shift gives 0.29, though the three came out in the measured order. From the stack with no layer, which wasn't the check's zero, they were 0.20 V off. The measured values were interpolated or scaled from other doses, and the other elements and quantities are unchecked at this one. Measured with Al alone, in other stacks: +40 mV for each 10¹⁴/cm² (Suarez-Segovia et al., IEEE Electron Device Letters), and +0.12 V for 0.56 nm of its oxide (Zheng et al., IEEE Transactions on Electron Devices, 2022). Measured with Ta alone, in other stacks: about +0.1 V from a cap of unknown dose (Sato et al., VLSI Symposium 2008).", "limits": "There is no silicon channel, gate metal or fixed charge, and the layer was put at the interface by hand. The potentials have no explicit long-range electrostatics. PET-MAD's energies favour large dipoles more than r²SCAN's do, so it probably exaggerates differences between layers. The slab's free faces can set its gap. The melt's height is fixed by an assumed volume for each oxide, which the added thickness mostly repeats.", "note": "This is one small glass. Its step scatters from glass to glass by 0.6 to 1.2 V, depending on the layer, so only the mean of many is a prediction. A state's shares are as the DFT code divides it among the atoms, and another division would give other shares.", "zero_of_the_shifts": "The blank only adds HfO₂ to HfO₂, which should shift nothing, yet its vacuum step lies 0.41 ± 0.05 V from that of the stack with no layer, for an unknown cause. So the zero of these shifts is unsure by about that much, and those from the blank were mostly more negative than the measured ones.", "threshold_shift_of_all_cells_V": {"mean": 0.024, "standard_error": 0.073, "cells": 128, "mean_from_the_stack_with_no_layer": 0.434}, "r2SCAN": {"vacuum_step_hafnia_less_silica_eV": -0.652, "slab_gap_eV": 2.97, "highest_filled_state_shares": {"O": 0.95, "Si": 0.0, "Hf": 0.04, "Al": 0.0, "Ta": 0.0}, "lowest_empty_state_shares": {"O": 0.35, "Si": 0.02, "Hf": 0.0, "Al": 0.01, "Ta": 0.62}, "threshold_shift_V": -1.339, "largest_force_left_eV_per_angstrom": 0.482, "dopants": {"Al": {"effective_coordination_number": 4.52, "oxygen_bond_angstrom": 1.824, "share_of_its_oxygens_on_Si": 0.42, "share_of_its_oxygens_on_Hf": 0.5}, "Ta": {"effective_coordination_number": 4.75, "oxygen_bond_angstrom": 1.926, "share_of_its_oxygens_on_Si": 0.33, "share_of_its_oxygens_on_Hf": 0.57}}, "Si_O_Si_bridges": 37, "oxygens_on_one_Si": 22, "O_O_bonds": 0}, "structure_from_the_learned_potentials": {"cell_angstrom": [10.5, 10.5, 31.0], "elements": "O O Si O Si Si Si O O O O Si O O O O O O O Si O Si O Si O Si Si O O Si O Si O O O O O Si O O Si O Si Si O O Si O O O O Si Si O O O Si O Si O O O O O O O O Si O Si Si O Hf O O Hf O Hf O O Hf O Hf O O O O O Hf Hf O O Hf O O O O Hf O O Hf O O O O O O O Hf Hf O O O O Hf O Hf O Hf Hf O O Hf Hf Hf O O Hf O O Hf O Hf O O O O Hf O Hf O O O O O O Al O O O O O Ta O O O O O O O O Ta O Ta O Al Al O Ta O Al O O O Ta Al O O Al Ta", "tags": "011100011011011010010101011011011011110001000101111110110001100010011101221111111222212112211211212112111122122121222221122211212222211122112121111111111111111111111111111111111111", "positions_angstrom": [[1.367, 3.552, 9.166], [8.939, 1.468, 15.649], [6.846, 4.923, 9.653], [3.92, 2.673, 14.289], [2.68, 0.043, 7.371], [1.785, 3.06, 7.67], [7.221, 2.867, 6.055], [6.275, 7.107, 15.874], [9.149, 10.452, 10.806], [1.906, 1.447, 7.603], [6.776, 9.565, 11.771], [3.272, 7.99, 12.355], [5.672, 4.278, 8.758], [5.953, 4.181, 17.357], [4.757, 7.504, 12.942], [3.459, 10.0, 8.717], [10.278, 3.506, 11.219], [0.466, 3.497, 6.745], [2.461, 7.602, 8.697], [1.138, 7.4, 18.953], [6.526, 1.433, 5.654], [1.382, 6.039, 13.584], [8.234, 2.994, 7.407], [7.947, 9.476, 10.546], [9.153, 5.465, 6.677], [5.369, 3.437, 14.348], [6.532, 0.416, 12.756], [6.089, 9.77, 6.888], [7.317, 1.586, 11.983], [7.792, 7.047, 16.439], [8.081, 5.749, 8.995], [0.26, 10.378, 10.606], [0.876, 1.292, 10.264], [5.876, 3.805, 6.268], [7.191, 0.123, 14.2], [1.045, 7.096, 14.762], [6.068, 6.019, 10.64], [1.155, 2.875, 10.637], [10.291, 7.312, 7.99], [7.688, 7.738, 7.465], [4.943, 3.433, 7.578], [0.531, 9.766, 14.67], [8.811, 6.591, 7.798], [9.366, 3.856, 6.525], [3.839, 0.305, 6.223], [3.811, 8.415, 10.867], [5.399, 0.698, 6.62], [2.344, 3.03, 11.689], [8.474, 3.747, 13.062], [5.135, 4.945, 14.912], [2.153, 6.874, 12.341], [7.394, 1.112, 15.502], [7.303, 3.202, 12.118], [5.242, 8.067, 8.678], [7.406, 3.795, 10.63], [0.118, 1.136, 18.314], [3.756, 8.474, 9.249], [8.5, 3.417, 5.135], [6.584, 8.789, 8.055], [4.972, 0.613, 12.744], [10.468, 5.496, 12.968], [1.533, 9.385, 7.074], [3.312, 3.668, 7.368], [7.314, 9.8, 9.104], [8.948, 7.67, 15.491], [0.505, 9.265, 9.467], [5.182, 1.82, 7.81], [1.485, 10.135, 13.443], [5.915, 3.635, 12.836], [10.067, 3.925, 12.792], [1.046, 8.33, 8.253], [0.783, 9.867, 12.034], [8.498, 9.689, 24.33], [5.0, 0.624, 25.858], [6.466, 8.696, 20.371], [2.612, 7.482, 21.763], [0.686, 6.844, 21.714], [2.265, 1.25, 18.075], [8.372, 9.626, 22.274], [2.981, 0.572, 19.779], [10.3, 1.843, 21.892], [10.245, 5.557, 24.049], [1.493, 4.438, 24.334], [3.248, 0.301, 24.046], [3.246, 5.548, 24.04], [9.864, 9.452, 17.285], [10.248, 0.306, 24.038], [1.21, 2.633, 16.663], [5.855, 2.053, 18.089], [6.748, 7.024, 25.431], [1.496, 0.623, 25.859], [8.625, 5.179, 19.49], [6.74, 9.411, 18.442], [1.493, 3.065, 25.809], [8.106, 5.49, 16.632], [6.475, 5.61, 20.87], [4.993, 3.066, 25.812], [4.595, 5.623, 16.978], [3.245, 3.022, 23.852], [4.833, 8.826, 17.809], [6.901, 3.444, 21.608], [8.495, 5.876, 25.865], [8.663, 7.14, 21.585], [0.281, 3.688, 21.129], [5.808, 0.601, 19.442], [1.902, 1.989, 21.848], [10.246, 8.279, 23.852], [6.747, 8.278, 23.848], [6.643, 7.372, 21.771], [10.247, 7.027, 25.437], [4.997, 5.875, 25.854], [2.646, 5.241, 21.303], [10.248, 3.03, 23.851], [8.55, 4.456, 22.269], [3.248, 7.021, 25.427], [3.247, 8.274, 23.843], [10.248, 1.773, 25.432], [6.749, 0.305, 24.041], [6.748, 1.771, 25.436], [3.777, 1.139, 21.462], [10.471, 8.418, 19.576], [8.498, 0.623, 25.858], [1.497, 9.688, 24.33], [3.247, 1.771, 25.437], [10.138, 8.712, 21.66], [5.16, 4.257, 22.344], [8.496, 8.318, 25.804], [9.791, 5.502, 21.032], [4.996, 8.316, 25.802], [8.499, 3.065, 25.806], [4.996, 4.433, 24.333], [6.748, 5.552, 24.042], [8.497, 4.44, 24.336], [0.716, 5.793, 19.072], [8.285, 1.827, 21.58], [4.48, 5.823, 18.922], [1.499, 8.317, 25.803], [4.998, 9.687, 24.33], [4.965, 9.982, 22.17], [6.884, 0.205, 21.233], [1.499, 5.876, 25.86], [1.828, 3.226, 19.073], [6.742, 3.026, 23.855], [2.467, 7.759, 19.8], [1.569, 9.231, 22.252], [7.693, 7.804, 17.846], [5.374, 6.658, 14.445], [5.705, 1.784, 21.729], [4.555, 6.893, 21.704], [2.251, 10.005, 16.972], [0.436, 2.99, 13.736], [6.987, 6.595, 13.318], [7.86, 4.287, 18.081], [10.391, 0.169, 20.826], [3.85, 3.196, 20.505], [4.433, 10.246, 15.283], [2.365, 4.83, 13.937], [6.368, 2.421, 15.183], [4.013, 1.954, 17.451], [6.537, 3.388, 19.605], [2.211, 1.058, 13.691], [1.225, 4.263, 17.676], [2.831, 9.178, 13.355], [0.127, 8.419, 15.961], [6.704, 0.432, 16.855], [2.092, 3.534, 20.847], [2.188, 3.113, 13.472], [2.736, 5.017, 16.89], [3.721, 8.994, 16.4], [8.092, 7.869, 10.796], [3.924, 0.893, 14.066], [8.004, 2.422, 17.809], [8.218, 10.307, 19.459], [9.819, 3.918, 17.466], [4.526, 5.098, 20.686], [9.822, 2.111, 17.028], [3.907, 7.233, 15.587], [1.281, 7.583, 17.339], [9.914, 10.156, 18.998], [6.504, 7.378, 11.807]]}, "structure_after_r2SCAN": {"cell_angstrom": [10.5, 10.5, 31.0], "elements": "O O Si O Si Si Si O O O O Si O O O O O O O Si O Si O Si O Si Si O O Si O Si O O O O O Si O O Si O Si Si O O Si O O O O Si Si O O O Si O Si O O O O O O O O Si O Si Si O Hf O O Hf O Hf O O Hf O Hf O O O O O Hf Hf O O Hf O O O O Hf O O Hf O O O O O O O Hf Hf O O O O Hf O Hf O Hf Hf O O Hf Hf Hf O O Hf O O Hf O Hf O O O O Hf O Hf O O O O O O Al O O O O O Ta O O O O O O O O Ta O Ta O Al Al O Ta O Al O O O Ta Al O O Al Ta", "tags": "011100011011011010010101011011011011110001000101111110110001100010011101221111111222212112211211212112111122122121222221122211212222211122112121111111111111111111111111111111111111", "positions_angstrom": [[1.367, 3.552, 9.166], [8.943, 1.424, 15.725], [6.866, 4.888, 9.659], [3.988, 2.63, 14.298], [2.68, 0.043, 7.371], [1.785, 3.06, 7.67], [7.221, 2.867, 6.055], [6.578, 7.08, 15.773], [9.167, 10.424, 10.839], [1.906, 1.447, 7.603], [6.822, 9.556, 11.809], [3.347, 7.952, 12.378], [5.672, 4.278, 8.758], [6.089, 4.051, 17.326], [4.842, 7.502, 12.976], [3.459, 10.0, 8.717], [10.351, 3.658, 11.236], [0.466, 3.497, 6.745], [2.461, 7.602, 8.697], [1.489, 7.434, 18.966], [6.526, 1.433, 5.654], [1.519, 6.006, 13.684], [8.234, 2.994, 7.407], [7.949, 9.479, 10.552], [9.153, 5.465, 6.677], [5.425, 3.411, 14.287], [6.588, 0.383, 12.837], [6.089, 9.77, 6.888], [7.387, 1.566, 12.089], [7.999, 7.183, 16.516], [8.081, 5.749, 8.995], [0.267, 10.4, 10.589], [0.776, 1.35, 10.228], [5.876, 3.805, 6.268], [7.219, 0.046, 14.29], [1.35, 7.104, 14.867], [6.091, 5.974, 10.643], [1.158, 2.897, 10.647], [10.291, 7.312, 7.99], [7.688, 7.738, 7.465], [4.943, 3.433, 7.578], [0.5, 9.727, 14.558], [8.811, 6.591, 7.798], [9.366, 3.856, 6.525], [3.839, 0.305, 6.223], [3.851, 8.369, 10.868], [5.399, 0.698, 6.62], [2.364, 2.958, 11.691], [8.508, 3.811, 13.031], [5.28, 4.914, 14.888], [2.272, 6.792, 12.398], [7.392, 1.108, 15.55], [7.349, 3.19, 12.113], [5.242, 8.067, 8.678], [7.439, 3.724, 10.592], [0.198, 1.151, 18.314], [3.756, 8.474, 9.249], [8.5, 3.417, 5.135], [6.584, 8.789, 8.055], [5.026, 0.567, 12.84], [10.548, 5.525, 13.145], [1.533, 9.385, 7.074], [3.312, 3.668, 7.368], [7.314, 9.8, 9.104], [9.293, 7.562, 15.615], [0.505, 9.265, 9.467], [5.182, 1.82, 7.81], [1.542, 10.13, 13.417], [5.929, 3.629, 12.763], [10.116, 3.977, 12.832], [1.046, 8.33, 8.253], [0.909, 9.923, 11.97], [8.892, 9.662, 24.354], [5.394, 0.598, 25.881], [6.783, 8.72, 20.395], [3.06, 7.418, 21.783], [1.141, 6.788, 21.756], [2.316, 1.208, 17.978], [8.744, 9.568, 22.292], [3.134, 0.453, 19.581], [10.791, 1.812, 21.959], [10.639, 5.53, 24.073], [1.887, 4.411, 24.358], [3.642, 0.274, 24.07], [3.64, 5.521, 24.063], [10.121, 9.394, 17.378], [10.642, 0.279, 24.062], [1.322, 2.66, 16.643], [5.779, 2.159, 18.184], [7.141, 6.997, 25.455], [1.889, 0.596, 25.882], [9.054, 4.458, 19.835], [6.708, 9.55, 18.522], [1.887, 3.038, 25.832], [8.22, 5.735, 17.19], [6.97, 5.657, 20.852], [5.386, 3.04, 25.836], [4.778, 5.528, 16.977], [3.639, 2.996, 23.876], [4.831, 8.889, 17.861], [7.363, 3.448, 21.64], [8.888, 5.85, 25.888], [9.092, 7.125, 21.525], [0.845, 3.752, 21.443], [5.805, 0.652, 19.592], [2.386, 1.855, 21.726], [10.64, 8.253, 23.875], [7.14, 8.251, 23.872], [7.044, 7.4, 21.782], [10.641, 7.0, 25.46], [5.391, 5.848, 25.877], [3.17, 5.168, 21.178], [10.642, 3.003, 23.874], [8.959, 4.475, 22.372], [3.641, 6.995, 25.451], [3.641, 8.247, 23.867], [10.642, 1.746, 25.456], [7.142, 0.278, 24.064], [7.142, 1.744, 25.46], [4.256, 1.016, 21.144], [10.826, 8.445, 19.594], [8.892, 0.596, 25.882], [1.89, 9.661, 24.354], [3.641, 1.744, 25.46], [10.566, 8.677, 21.69], [5.564, 4.236, 22.3], [8.89, 8.292, 25.828], [10.215, 5.454, 21.135], [5.39, 8.289, 25.825], [8.893, 3.038, 25.83], [5.39, 4.407, 24.357], [7.142, 5.526, 24.066], [8.891, 4.413, 24.36], [0.872, 5.878, 19.015], [8.755, 1.858, 21.618], [4.959, 5.916, 18.874], [1.893, 8.29, 25.826], [5.392, 9.661, 24.354], [5.336, 9.978, 22.155], [7.324, 0.217, 21.3], [1.893, 5.849, 25.884], [1.908, 3.185, 19.12], [7.136, 2.999, 23.879], [2.821, 7.693, 19.833], [1.98, 9.195, 22.259], [7.816, 8.211, 17.723], [5.542, 6.642, 14.461], [6.164, 1.798, 21.725], [5.007, 6.851, 21.676], [2.204, 10.093, 16.714], [0.464, 2.952, 13.704], [7.093, 6.54, 13.256], [8.018, 4.225, 18.296], [10.677, 0.135, 20.843], [4.237, 3.083, 20.255], [4.44, 10.072, 15.337], [2.435, 4.736, 13.994], [6.459, 2.406, 15.062], [4.057, 1.972, 17.356], [6.565, 3.582, 19.685], [2.278, 1.03, 13.749], [1.328, 4.22, 17.712], [2.872, 9.154, 13.336], [0.407, 8.496, 16.006], [6.637, 0.559, 16.929], [2.549, 3.476, 20.822], [2.232, 3.028, 13.488], [2.915, 4.962, 17.058], [3.674, 8.852, 16.484], [8.085, 7.868, 10.743], [3.988, 0.821, 14.185], [8.067, 2.392, 17.932], [8.35, 10.438, 19.453], [9.888, 3.899, 17.404], [5.052, 5.025, 20.586], [9.811, 2.104, 17.084], [4.148, 7.143, 15.646], [1.82, 7.743, 17.37], [10.07, 10.165, 19.072], [6.532, 7.345, 11.795]]}, "run_times": ["melt and quench of 2 cells with the learned potential PET-MAD, 64 runs (180 atoms): 3,320 to 6,117 s each on 4 vCPUs (AMD EPYC, Intel Xeon).", "r²SCAN relaxation, 128 runs (180 atoms): 128 to 906 s each on 16 vCPUs (AMD EPYC, Intel Xeon).", "HSE06 single point, 4 runs (180 atoms): 454 to 671 s each on 16 vCPUs (AMD EPYC)."]}